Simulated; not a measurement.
{"material": "amorphous SiO₂/largely crystalline HfO₂ with an oxide layer of 50% B and 50% Ca, at 10.9×10¹⁴ cations/cm²", "family": "thinner and thicker dipole layers between amorphous silica and largely crystalline hafnia", "design": {"dopant": "B", "codopant": "Ca", "share": 50, "cations": 12}, "added_cations_1e14_per_cm2": {"B": 5.44, "Ca": 5.44}, "method": "Learned potentials made this structure. NEP89 quenched the two films, and PET-MAD relaxed them, and then, with every mass set to 25 u, melted the middle of the stack at 5000 K, held it at 3200 K for 4.5 ps, cooled it to 1400 K in 9 ps and then to 100 K, and relaxed it. r²SCAN at 500 eV (PAW, Γ point, dipole correction) then relaxed it for up to 12 steps, towards 0.12 eV/Å. Atoms tagged 0 stayed where the potentials put them, and those tagged 2 moved as one body. The undoped stacks' and crystalline oxides' values were calculated beforehand in the DFT code, with the same PAW files. A threshold shift is the vacuum step of a blank, which is the same stack with a layer of HfO₂, less this stack's. The blank's layer has as many cations as this one. What HSE06 adds to the blank is taken from a blank with eight. No cell was tested for whether bonds still join the silica to the hafnia.", "check_against_measurements": "At this dose the method failed its check. With La, Al and Y, mean shifts from the blank were 0.37 V off, where predicting no shift gives 0.29, though the three came out in the measured order. From the stack with no layer, which wasn't the check's zero, they were 0.20 V off. The measured values were interpolated or scaled from other doses, and the other elements and quantities are unchecked at this one. No measured shift was compared for B. No measured shift was compared for Ca.", "limits": "There is no silicon channel, gate metal or fixed charge, and the layer was put at the interface by hand. The potentials have no explicit long-range electrostatics. PET-MAD's energies favour large dipoles more than r²SCAN's do, so it probably exaggerates differences between layers. The slab's free faces can set its gap. The melt's height is fixed by an assumed volume for each oxide, which the added thickness mostly repeats.", "note": "This is one small glass. Its step scatters from glass to glass by 0.6 to 1.2 V, depending on the layer, so only the mean of many is a prediction. A state's shares are as the DFT code divides it among the atoms, and another division would give other shares.", "zero_of_the_shifts": "The blank only adds HfO₂ to HfO₂, which should shift nothing, yet its vacuum step lies 0.41 ± 0.05 V from that of the stack with no layer, for an unknown cause. So the zero of these shifts is unsure by about that much, and those from the blank were mostly more negative than the measured ones.", "threshold_shift_of_all_cells_V": {"mean": -0.853, "standard_error": 0.074, "cells": 128, "mean_from_the_stack_with_no_layer": -0.443}, "r2SCAN": {"vacuum_step_hafnia_less_silica_eV": 1.083, "slab_gap_eV": 3.119, "highest_filled_state_shares": {"Si": 0.0, "O": 0.95, "Hf": 0.04, "Ca": 0.0, "B": 0.0}, "lowest_empty_state_shares": {"Si": 0.29, "O": 0.69, "Hf": 0.0, "Ca": 0.01, "B": 0.0}, "threshold_shift_V": -2.398, "largest_force_left_eV_per_angstrom": 0.077, "dopants": {"B": {"effective_coordination_number": 2.8, "oxygen_bond_angstrom": 1.355, "share_of_its_oxygens_on_Si": 0.12, "share_of_its_oxygens_on_Hf": 0.5}, "Ca": {"effective_coordination_number": 4.57, "oxygen_bond_angstrom": 2.316, "share_of_its_oxygens_on_Si": 0.2, "share_of_its_oxygens_on_Hf": 0.55}}, "Si_O_Si_bridges": 45, "oxygens_on_one_Si": 5, "O_O_bonds": 0}, "structure_from_the_learned_potentials": {"cell_angstrom": [10.5, 10.5, 30.0], "elements": "Si Si Si Si O Si O O O O O O O O Si O Si O O O O Si Si O Si O Si Si O Si O Si O O Si O O Si Si O Si O O O Si O Si O O O O O O O O Si O O O Si O O O O O O Si O O O Si O O O O Hf Hf Hf O O Hf O Hf O Hf O O Hf O O Hf Hf O O Hf Hf O O Hf Hf O O O O Hf O O Hf O Hf O O Hf O O O O O O O Hf O O O O Hf Hf O O O O O Hf Hf O O O O O O O O Hf Hf O O O O Ca O Ca Ca Ca O O O O Ca O B O B O B O B Ca B B O O", "tags": "101101010100101010011001100100000010100100011100110111110010110101011110122222222111122111122121111111221112212121212212111211212211122212122222111111111111111111111111111", "positions_angstrom": [[5.524, 1.075, 11.292], [0.029, 0.477, 6.421], [2.996, 0.982, 12.941], [1.938, 2.136, 10.172], [0.359, 4.674, 5.782], [9.538, 2.894, 11.229], [9.82, 3.483, 7.804], [7.224, 4.979, 12.299], [0.684, 6.24, 7.992], [6.966, 0.558, 11.825], [0.181, 1.954, 5.77], [3.672, 9.9, 8.073], [9.951, 7.431, 10.309], [10.15, 7.222, 5.793], [4.658, 3.737, 9.713], [7.643, 7.976, 5.871], [10.286, 6.18, 9.352], [6.54, 6.491, 7.669], [8.519, 3.264, 5.501], [5.129, 0.064, 10.092], [1.266, 8.094, 12.079], [5.299, 6.483, 8.681], [2.772, 0.63, 7.472], [4.232, 4.272, 14.112], [8.472, 0.125, 11.428], [7.267, 3.893, 7.723], [9.726, 9.904, 8.942], [2.712, 3.879, 13.923], [4.418, 3.445, 8.173], [9.18, 8.419, 6.298], [9.658, 9.838, 5.622], [4.358, 3.107, 6.602], [4.987, 6.878, 5.59], [2.139, 1.494, 8.7], [2.073, 4.983, 11.014], [1.559, 10.446, 6.63], [9.35, 1.408, 11.821], [0.732, 6.16, 6.362], [6.57, 6.749, 6.081], [5.223, 7.979, 9.318], [3.713, 6.039, 6.253], [9.44, 8.628, 7.917], [3.912, 6.239, 7.857], [5.376, 2.6, 10.594], [4.304, 9.326, 9.476], [3.723, 7.555, 12.932], [8.556, 4.02, 8.678], [9.779, 0.637, 7.866], [4.607, 1.059, 12.605], [9.304, 9.336, 12.074], [2.232, 6.563, 5.86], [0.503, 2.739, 10.473], [5.295, 5.24, 9.812], [9.427, 3.986, 12.388], [8.463, 3.157, 10.027], [0.014, 8.646, 11.207], [7.074, 5.351, 5.43], [8.817, 5.601, 9.001], [0.655, 5.206, 10.325], [9.993, 3.36, 6.193], [2.915, 6.332, 10.805], [2.428, 1.254, 11.388], [3.708, 4.437, 5.905], [0.444, 9.709, 9.999], [3.584, 1.677, 6.513], [2.076, 4.476, 12.511], [7.146, 3.866, 6.099], [2.943, 3.683, 10.208], [3.171, 8.916, 10.547], [8.421, 10.252, 9.843], [2.846, 7.771, 11.641], [5.812, 2.971, 5.868], [2.942, 0.526, 18.727], [0.754, 6.677, 24.517], [7.757, 6.677, 24.51], [4.257, 0.058, 23.039], [6.006, 2.722, 24.14], [7.756, 0.06, 23.041], [6.006, 4.193, 22.747], [9.508, 6.722, 22.554], [9.505, 2.722, 24.146], [7.788, 5.592, 20.888], [4.355, 9.554, 19.087], [4.247, 0.248, 20.94], [9.988, 7.166, 17.002], [6.008, 6.721, 22.554], [9.507, 4.193, 22.756], [4.064, 4.338, 19.175], [0.802, 8.076, 20.476], [7.516, 2.803, 20.242], [7.714, 9.515, 19.016], [7.757, 5.308, 23.036], [7.752, 3.87, 24.567], [4.282, 3.49, 17.444], [0.757, 5.31, 23.042], [7.912, 4.389, 19.05], [9.53, 0.517, 15.121], [6.022, 8.179, 18.745], [0.784, 4.5, 18.856], [2.589, 1.5, 20.41], [8.992, 0.593, 18.674], [1.409, 3.235, 17.095], [2.503, 1.473, 22.557], [2.505, 9.446, 22.756], [9.395, 1.542, 20.349], [0.727, 0.759, 20.823], [9.291, 8.314, 18.446], [0.754, 0.06, 23.042], [6.008, 1.47, 22.557], [6.019, 6.876, 20.406], [2.502, 6.724, 22.559], [9.793, 3.268, 19.396], [4.256, 5.309, 23.038], [5.962, 1.381, 16.149], [4.258, 6.675, 24.512], [4.477, 2.768, 20.368], [9.505, 9.444, 22.751], [4.257, 3.868, 24.565], [7.125, 9.879, 16.868], [6.007, 9.442, 22.75], [6.018, 1.555, 20.541], [7.794, 0.266, 20.93], [7.788, 8.117, 20.565], [0.756, 1.428, 24.517], [9.494, 5.828, 18.773], [9.585, 7.088, 20.434], [2.506, 2.722, 24.142], [1.406, 7.771, 16.803], [7.755, 9.119, 24.567], [0.753, 9.12, 24.568], [0.714, 5.519, 20.817], [4.242, 5.597, 20.919], [2.5, 7.045, 20.393], [2.505, 7.972, 24.144], [4.257, 9.117, 24.566], [0.756, 3.87, 24.57], [0.421, 5.28, 16.854], [7.756, 1.427, 24.516], [4.276, 8.118, 20.626], [4.255, 1.426, 24.511], [2.506, 4.195, 22.753], [9.506, 1.473, 22.56], [6.007, 7.971, 24.14], [9.505, 7.971, 24.14], [6.408, 5.931, 14.986], [7.664, 3.636, 17.282], [2.522, 5.673, 18.845], [2.589, 2.251, 13.896], [5.903, 7.762, 16.509], [3.664, 7.42, 16.29], [8.28, 1.514, 16.732], [3.32, 1.6, 16.786], [5.814, 3.754, 15.921], [4.723, 9.968, 16.92], [8.633, 5.251, 14.228], [2.991, 8.14, 18.501], [8.278, 6.702, 16.094], [2.231, 8.242, 14.628], [10.108, 8.571, 15.251], [7.775, 5.949, 15.065], [6.028, 0.316, 19.028], [8.348, 4.756, 12.938], [1.687, 4.476, 15.015], [5.926, 0.113, 16.648], [2.16, 3.267, 19.677], [1.183, 4.278, 16.269], [5.345, 5.852, 13.026], [9.795, 9.802, 15.167], [2.72, 7.709, 17.209], [2.518, 10.188, 13.665], [5.984, 5.33, 18.978]]}, "structure_after_r2SCAN": {"cell_angstrom": [10.5, 10.5, 30.0], "elements": "Si Si Si Si O Si O O O O O O O O Si O Si O O O O Si Si O Si O Si Si O Si O Si O O Si O O Si Si O Si O O O Si O Si O O O O O O O O Si O O O Si O O O O O O Si O O O Si O O O O Hf Hf Hf O O Hf O Hf O Hf O O Hf O O Hf Hf O O Hf Hf O O Hf Hf O O O O Hf O O Hf O Hf O O Hf O O O O O O O Hf O O O O Hf Hf O O O O O Hf Hf O O O O O O O O Hf Hf O O O O Ca O Ca Ca Ca O O O O Ca O B O B O B O B Ca B B O O", "tags": "101101010100101010011001100100000010100100011100110111110010110101011110122222222111122111122121111111221112212121212212111211212211122212122222111111111111111111111111111", "positions_angstrom": [[5.558, 1.083, 11.277], [0.029, 0.477, 6.421], [3.055, 1.094, 12.947], [1.961, 2.183, 10.153], [0.359, 4.674, 5.782], [9.576, 2.904, 11.204], [9.82, 3.483, 7.804], [7.463, 5.252, 12.115], [0.684, 6.24, 7.992], [7.004, 0.583, 11.812], [0.181, 1.954, 5.77], [3.672, 9.9, 8.073], [9.965, 7.443, 10.299], [10.15, 7.222, 5.793], [4.665, 3.746, 9.71], [7.643, 7.976, 5.871], [10.284, 6.182, 9.355], [6.54, 6.491, 7.669], [8.519, 3.264, 5.501], [5.19, 0.073, 10.06], [1.302, 8.115, 12.044], [5.299, 6.483, 8.681], [2.772, 0.63, 7.472], [4.524, 4.397, 13.771], [8.502, 0.143, 11.42], [7.267, 3.893, 7.723], [9.726, 9.904, 8.942], [2.983, 4.043, 13.788], [4.418, 3.445, 8.173], [9.18, 8.419, 6.298], [9.658, 9.838, 5.622], [4.358, 3.107, 6.602], [4.987, 6.878, 5.59], [2.139, 1.494, 8.7], [2.105, 5.038, 10.943], [1.559, 10.446, 6.63], [9.398, 1.416, 11.784], [0.732, 6.16, 6.362], [6.57, 6.749, 6.081], [5.227, 7.986, 9.307], [3.713, 6.039, 6.253], [9.44, 8.628, 7.917], [3.912, 6.239, 7.857], [5.384, 2.605, 10.576], [4.332, 9.351, 9.464], [3.821, 7.621, 12.786], [8.556, 4.02, 8.678], [9.779, 0.637, 7.866], [4.656, 1.031, 12.586], [9.322, 9.349, 12.056], [2.232, 6.563, 5.86], [0.509, 2.744, 10.399], [5.308, 5.247, 9.804], [9.516, 4.005, 12.348], [8.468, 3.149, 10.019], [0.034, 8.655, 11.203], [7.074, 5.351, 5.43], [8.817, 5.601, 9.001], [0.657, 5.203, 10.306], [9.993, 3.36, 6.193], [2.891, 6.407, 10.673], [2.496, 1.382, 11.392], [3.708, 4.437, 5.905], [0.452, 9.714, 9.983], [3.584, 1.677, 6.513], [2.174, 4.509, 12.416], [7.146, 3.866, 6.099], [2.948, 3.729, 10.129], [3.162, 8.988, 10.495], [8.424, 10.251, 9.836], [2.865, 7.812, 11.558], [5.812, 2.971, 5.868], [3.285, 0.901, 18.526], [1.12, 7.081, 24.293], [8.124, 7.08, 24.286], [4.623, 0.462, 22.815], [6.373, 3.126, 23.916], [8.123, 0.464, 22.817], [6.373, 4.597, 22.523], [9.875, 7.125, 22.33], [9.872, 3.126, 23.922], [8.15, 5.981, 20.65], [4.709, 9.947, 18.896], [4.618, 0.645, 20.712], [10.28, 7.474, 16.831], [6.374, 7.124, 22.33], [9.874, 4.597, 22.531], [4.425, 4.729, 18.94], [1.155, 8.456, 20.258], [7.872, 3.184, 20.017], [8.068, 9.903, 18.816], [8.124, 5.712, 22.812], [8.119, 4.274, 24.343], [4.581, 3.86, 17.204], [1.123, 5.714, 22.818], [8.263, 4.757, 18.839], [9.879, 0.779, 14.873], [6.376, 8.561, 18.545], [1.142, 4.884, 18.683], [2.954, 1.898, 20.198], [9.359, 0.975, 18.445], [1.717, 3.528, 16.905], [2.87, 1.877, 22.333], [2.872, 9.85, 22.532], [9.758, 1.923, 20.124], [1.093, 1.162, 20.594], [9.61, 8.691, 18.208], [1.121, 0.464, 22.818], [6.375, 1.874, 22.332], [6.375, 7.256, 20.193], [2.869, 7.128, 22.334], [10.148, 3.66, 19.196], [4.623, 5.712, 22.814], [6.318, 1.727, 15.904], [4.625, 7.079, 24.288], [4.854, 3.15, 20.098], [9.872, 9.848, 22.526], [4.624, 4.272, 24.341], [7.468, 10.232, 16.635], [6.374, 9.846, 22.526], [6.38, 1.935, 20.317], [8.154, 0.653, 20.693], [8.146, 8.514, 20.36], [1.122, 1.831, 24.293], [9.837, 6.215, 18.557], [9.934, 7.48, 20.237], [2.873, 3.126, 23.918], [1.708, 8.055, 16.71], [8.121, 9.522, 24.343], [1.12, 9.524, 24.344], [1.071, 5.907, 20.584], [4.6, 5.988, 20.68], [2.862, 7.432, 20.187], [2.872, 8.376, 23.92], [4.624, 9.521, 24.342], [1.123, 4.274, 24.346], [0.712, 5.579, 16.639], [8.123, 1.831, 24.292], [4.638, 8.516, 20.431], [4.622, 1.83, 24.287], [2.873, 4.598, 22.529], [9.872, 1.877, 22.336], [6.373, 8.374, 23.916], [9.872, 8.375, 23.916], [6.676, 6.219, 14.824], [8.014, 3.988, 17.066], [2.878, 6.066, 18.606], [2.802, 2.412, 13.891], [6.203, 8.117, 16.353], [3.96, 7.725, 16.116], [8.646, 1.852, 16.499], [3.614, 1.941, 16.606], [6.153, 4.031, 15.748], [5.067, 10.323, 16.693], [8.87, 5.498, 14.06], [3.354, 8.528, 18.312], [8.574, 7.045, 15.866], [2.416, 8.336, 14.542], [10.464, 8.833, 15.022], [8.043, 6.247, 14.897], [6.384, 0.704, 18.783], [8.537, 4.954, 12.813], [2.1, 4.813, 14.885], [6.273, 0.462, 16.416], [2.53, 3.668, 19.475], [1.511, 4.586, 16.108], [5.596, 6.102, 12.895], [10.16, 10.068, 14.942], [3.044, 8.029, 17.065], [2.484, 10.322, 13.624], [6.342, 5.716, 18.74]]}, "run_times": ["melt and quench of 2 cells with the learned potential PET-MAD, 64 runs (171 atoms): 2,069 to 6,524 s each on 4 vCPUs (AMD EPYC, Intel Xeon).", "r²SCAN relaxation, 128 runs (171 atoms): 123 to 849 s each on 16 vCPUs (AMD EPYC, Intel Xeon).", "HSE06 single point, 4 runs (171 atoms): 473 to 707 s each on 16 vCPUs (AMD EPYC)."]}